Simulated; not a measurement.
{"formula": "Zn2SnF6", "space_group": "P-31m", "property": "orbital make-up of the electronic states", "method": {"name": "r²SCAN, with Löwdin's projections of the states", "program": "our DFT code", "known_error": "In our tests on 61 crystals, our DFT code and VASP agreed within 0.05 eV on a centre and 1 point on a share nine times in ten, but another choice of orbitals often changes a share by 10 to 60% of itself, and typically moves a centre by 0.1 eV, or by 0.3 for an early metal's d and 0.7 for a metal's p."}, "notes": ["Our DFT code projects the states on free atoms' orbitals, made orthogonal by Löwdin's method, and our own script averages over energy, so counts and shares are approximate.", "A shell's centre is the mean energy of the middle 80% of its filled states, over all its element's atoms, and its marks are the means around their 10% and 90% points. Its count includes its share of the bonds, so a formally empty shell has one too.", "What a shell has below the lowest energy that is counted, as in the 2s bands of N, O and F, is left out, so its count can be short.", "In our tests against measurement (in arXiv:1505.05245 and arXiv:2007.11150), r²SCAN put the d states of Zn and Cd 1.6 to 3.2 eV too high.", "Energies are from the valence-band top, and states are counted down to −12 eV, or −17 for Zn 3d and Sn 5s. A shell may have gaps between its marks, so its centre is a mean and needn't be a level. Weight in a distant band can pull a mark far out, and the centre too.", "The shares of the highest filled and the lowest empty state are means over any states that are degenerate with them. Those within 0.3 eV can differ, since a flatter band nearby can outweigh that state.", "These states are calculated without spin–orbit coupling, which would split Sn 5p.", "The remaining notes are on the crystal's structure and ground state.", "The gap of a halide in r²SCAN is typically 25 to 35% too narrow, by our tests."], "caution": "Some of these results are doubtful; see the notes after them.", "structure": {"cell": {"a": 5.332, "c": 5.109}, "sites": [["Zn", "2c", "1/3", "2/3", 0], ["Sn", "1b", 0, 0, 0.5], ["F", "6k", 0.3628, 0, 0.2165]], "relaxed_in": "r²SCAN", "starting_structure": "a calculated one from the Alexandria database"}, "values": {"filled_shells": {"Zn 3d": {"electrons_per_atom": 10.0, "centre_eV": -4.53, "lower_mark_eV": -6.1, "upper_mark_eV": -2.4}, "Sn 5s": {"electrons_per_atom": 1.9, "centre_eV": -3.26, "lower_mark_eV": -7.3, "upper_mark_eV": -0.3}, "Sn 5p": {"electrons_per_atom": 0.6, "centre_eV": -4.8, "lower_mark_eV": -6.4, "upper_mark_eV": -2.6}, "F 2p": {"electrons_per_atom": 5.7, "centre_eV": -4.35, "lower_mark_eV": -6.3, "upper_mark_eV": -2.4}}, "shares_within_0.3_eV_of_the_valence_band_top_percent": {"Sn 5s": 46, "F 2p": 46, "Zn 3d": 5, "the rest": 2}, "shares_within_0.3_eV_of_the_conduction_band_bottom_percent": {"Sn 5p": 49, "F 2p": 8, "Sn 5s": 1, "the rest": 42}, "shares_of_the_highest_filled_state_percent": {"F 2p": 48, "Sn 5s": 46, "Zn 3d": 5, "the rest": 1}, "shares_of_the_lowest_empty_state_percent": {"Sn 5p": 49, "F 2p": 7, "the rest": 43}}, "ground_state": {"method": "r²SCAN", "program": "our DFT code", "energy_above_hull_meV_per_atom": 47, "magnetic_order": "none"}, "notes_on_the_results": {"notes": ["The rest of the states lies in shells that aren't named, such as most elements' outer s, or in no orbital, as between the atoms. At the conduction-band bottom it is so large that the named shells are a poor description. Most metals' empty p shells aren't projected on, so their neighbours' counts and shares take in part of that weight."]}, "run_times": {"this_property": ["Our DFT code, r²SCAN single point with density of states (9 atoms, 180 k-points, 1,584-point k-mesh for the density of states): 7 s on 16 vCPUs (AMD EPYC)."]}}